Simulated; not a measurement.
{"formula": "InSb3", "space_group": "P4/nmm", "property": "orbital make-up of the electronic states", "method": {"name": "r²SCAN+rVV10, with Löwdin's projections of the states", "program": "our DFT code", "known_error": "In our tests on 61 crystals, our DFT code and VASP agreed within 0.05 eV on a centre and 1 point on a share nine times in ten, but another choice of orbitals often changes a share by 10 to 60% of itself, and typically moves a centre by 0.1 eV, or by 0.3 for an early metal's d and 0.7 for a metal's p."}, "notes": ["Our DFT code projects the states on free atoms' orbitals, made orthogonal by Löwdin's method, and our own script averages over energy, so counts and shares are approximate.", "A shell's centre is the mean energy of the middle 80% of its filled states, over all its element's atoms, and its marks are the means around their 10% and 90% points. Its count includes its share of the bonds, so a formally empty shell has one too.", "Energies are from the Fermi level, and states are counted down to −17 eV. A shell may have gaps between its marks, so its centre is a mean and needn't be a level. Weight in a distant band can pull a mark far out, and the centre too.", "Densities of states are of both spins, and are converged to about 5%, except beside narrow peaks and in dips. Those at the Fermi level are averaged over about 0.1 eV, so beside a steep edge they take in its tail.", "The rest of the states lies in shells that aren't named, such as most elements' outer s, or in no orbital, as between the atoms.", "These states are calculated without spin–orbit coupling, which would split In 5p and Sb 5p."], "structure": {"origin_choice": 2, "cell": {"a": 6.008, "c": 6.507}, "sites": [["In", "2c", 0.25, 0.25, 0.212], ["Sb", "2c", 0.25, 0.25, 0.7622], ["Sb", "4f", 0.75, 0.25, 0.2829]], "relaxed_in": "r²SCAN+rVV10", "starting_structure": "a calculated one from the Alexandria database"}, "values": {"filled_shells": {"In 5s": {"electrons_per_atom": 1.3, "centre_eV": -5.26, "lower_mark_eV": -9.3, "upper_mark_eV": -1.8}, "In 5p": {"electrons_per_atom": 1.8, "centre_eV": null, "lower_mark_eV": null, "upper_mark_eV": -0.8}, "Sb 5s": {"electrons_per_atom": 1.7, "centre_eV": -9.11, "lower_mark_eV": -11.5, "upper_mark_eV": -3.9}, "Sb 5p": {"electrons_per_atom": 3.2, "centre_eV": -2.93, "lower_mark_eV": -7.3, "upper_mark_eV": -0.7}}, "states_at_the_fermi_level_per_eV_per_atom": 0.24, "mean_states_per_eV_per_atom_in_ranges_from_the_fermi_level": {"−1.5 to 0 eV": 0.55, "−0.3 to 0 eV": 0.42, "0 to 0.3 eV": 0.28, "0 to 1.5 eV": 0.36}, "shares_at_the_fermi_level_percent": {"Sb 5p": 72, "Sb 5s": 10, "In 5p": 9, "In 5s": 7, "the rest": 3}, "states_at_the_fermi_level_per_eV_per_atom_of_its_element": {"In 5s": 0.062, "In 5p": 0.087, "Sb 5s": 0.031, "Sb 5p": 0.23}}, "ground_state": {"method": "r²SCAN+rVV10", "program": "our DFT code", "energy_above_hull_meV_per_atom": 71, "magnetic_order": "none"}, "notes_on_the_results": {"notes": ["Part of In 5p lies far down, among the s bands, which pull its lower mark down to −10.8 eV, and can pull its centre too, which comes out at −3.98 eV, so neither is given as a value.", "Within 1.5 eV of the Fermi level the density of states, per eV and atom and averaged over about 0.1 eV, is highest (0.67) at −1.30 eV. Within 1.5 eV of the Fermi level it is lowest (0.24) at the Fermi level."]}, "run_times": {"this_property": ["Our DFT code, r²SCAN+rVV10 single point with density of states (8 atoms, 6×6×6 k-mesh, 1,210-point k-mesh for the density of states): 17 s on 16 vCPUs (AMD EPYC)."]}}